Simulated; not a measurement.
{"series": "A molecule breaks one of a surface atom's bonds (the etchant: HF; the surface: Si₀.₅Ge₀.₅(100), with OH on each dimer's Si and H on its Ge, on alternate sides of the row; the site: 6; the bond: to *Si (a back bond); the atom's end groups: (OH); the atom's bonds to the solid: 3)", "what_changes": "the proton's relay", "about": "These values are gathered from the members' own records, and the series may have further members that aren't given here. A pair of members is compared in the methods that have both. The methods disagree on it if two put it in opposite orders, each by more than any stated margin, and it's otherwise too close to tell if one is within that margin. Signs are counted likewise. A percentage is null where the mean size is within the margin. Agreement between methods doesn't show that they're right.", "quantities": [{"quantity": "the barrier from the lowest earlier minimum on the surface to the saddle, in eV", "methods_and_checks": ["Plane-wave PAW DFT on slabs in VASP 6.6.1, with no zero-point terms. A learned potential proposed the structures, r²SCAN+rVV10 converged them, and any other method is a single point on those. Where 17 saddles from the same search were set against experiments, mostly for small molecules on silicon and metals, r²SCAN+rVV10's energy from the gas was off by 0.38 eV on average (70% of their mean size), and too low in 16. Against seven measured activation energies of eliminations from silanes, halodisilanes and germanes in the gas, r²SCAN+rVV10 with zero-point terms was off by 0.18 eV on average (8%), and missed our mark on the changes between like reactions (0.28 eV off, or about 100% of their mean size). On those molecules ωB97M-V (7%) and CCSD(T) (5%) met our marks. The highest step of one atom's removal didn't predict the measured activation energies of eight whole etches of Si and SiO₂, and missed our mark. Three of those, all by halogens or their atoms, had a stage for which no path to a stable product was found, and the other five were off by 0.8 eV on average (about 80%). These checks, and any counts of repeated searches, are from calculations in our DFT code, another code. The quickest 26 of 28 steps that were searched afresh in both codes had the same sort of outcome, though in one a search found only a part of the path. Their r²SCAN+rVV10 barriers and other energies differed by a mean 0.018 eV (under 2%), and by at most 0.05 eV but for two reaction energies (0.13 and 0.28 eV), whose searches probably found different products. The other 2 weren't compared. RPBE has no dispersion term, so can put a state that dispersion binds, as it does a large adsorbed molecule, far too high. The methods' agreement is therefore also counted without it. A value “on a cluster” is a hybrid's on the slab, corrected to the named method on a cluster that is cut from it, and so isn't independent of that hybrid's."], "members": [{"member": "HF", "note": "Its own record lists a doubt.", "r²SCAN+rVV10": 1.42, "HSE06-D3(BJ)": 1.67, "rev-vdW-DF2": 1.38, "RPBE": 1.59, "ωB97M-V on a cluster": 1.7}, {"member": "H₂O", "note": "Its own record lists a doubt.", "r²SCAN+rVV10": 1.49, "HSE06-D3(BJ)": 1.71, "rev-vdW-DF2": 1.47, "RPBE": 1.78, "ωB97M-V on a cluster": 1.75}], "agreement": {"margin": 0.03, "all methods but RPBE and ωB97M-V on a cluster": {"on_each_member's_sign": {"agree": 2, "disagree": 0}, "on_each_pair's_order": {"agree": 1, "disagree": 0}}, "all methods": {"on_each_member's_sign": {"agree": 2, "disagree": 0}, "on_each_pair's_order": {"agree": 1, "disagree": 0}}, "HSE06-D3(BJ) against r²SCAN+rVV10": {"on_each_member's_sign": {"agree": 2, "disagree": 0}, "on_each_pair's_order": {"agree": 1, "disagree": 0}, "mean_difference": 0.235, "mean_absolute_difference_as_percent_of_the_mean_size": 16.2, "mean_absolute_difference_in_changes_between_members_as_percent_of_their_mean_size": 42.9}, "rev-vdW-DF2 against r²SCAN+rVV10": {"on_each_member's_sign": {"agree": 2, "disagree": 0}, "on_each_pair's_order": {"agree": 1, "disagree": 0}, "mean_difference": -0.03, "mean_absolute_difference_as_percent_of_the_mean_size": 2.1, "mean_absolute_difference_in_changes_between_members_as_percent_of_their_mean_size": 28.6}, "RPBE against r²SCAN+rVV10": {"on_each_member's_sign": {"agree": 2, "disagree": 0}, "on_each_pair's_order": {"agree": 1, "disagree": 0}, "mean_difference": 0.23, "mean_absolute_difference_as_percent_of_the_mean_size": 15.8, "mean_absolute_difference_in_changes_between_members_as_percent_of_their_mean_size": 171.4}, "ωB97M-V on a cluster against r²SCAN+rVV10": {"on_each_member's_sign": {"agree": 2, "disagree": 0}, "on_each_pair's_order": {"agree": 1, "disagree": 0}, "mean_difference": 0.27, "mean_absolute_difference_as_percent_of_the_mean_size": 18.6, "mean_absolute_difference_in_changes_between_members_as_percent_of_their_mean_size": 28.6}}}, {"quantity": "the largest rise on the whole way from the reactants to the products, any desorption included, in eV", "methods_and_checks": ["Plane-wave PAW DFT on slabs in VASP 6.6.1, with no zero-point terms. A learned potential proposed the structures, r²SCAN+rVV10 converged them, and any other method is a single point on those. Where 17 saddles from the same search were set against experiments, mostly for small molecules on silicon and metals, r²SCAN+rVV10's energy from the gas was off by 0.38 eV on average (70% of their mean size), and too low in 16. Against seven measured activation energies of eliminations from silanes, halodisilanes and germanes in the gas, r²SCAN+rVV10 with zero-point terms was off by 0.18 eV on average (8%), and missed our mark on the changes between like reactions (0.28 eV off, or about 100% of their mean size). On those molecules ωB97M-V (7%) and CCSD(T) (5%) met our marks. The highest step of one atom's removal didn't predict the measured activation energies of eight whole etches of Si and SiO₂, and missed our mark. Three of those, all by halogens or their atoms, had a stage for which no path to a stable product was found, and the other five were off by 0.8 eV on average (about 80%). These checks, and any counts of repeated searches, are from calculations in our DFT code, another code. The quickest 26 of 28 steps that were searched afresh in both codes had the same sort of outcome, though in one a search found only a part of the path. Their r²SCAN+rVV10 barriers and other energies differed by a mean 0.018 eV (under 2%), and by at most 0.05 eV but for two reaction energies (0.13 and 0.28 eV), whose searches probably found different products. The other 2 weren't compared. RPBE has no dispersion term, so can put a state that dispersion binds, as it does a large adsorbed molecule, far too high. The methods' agreement is therefore also counted without it. A value “on a cluster” is a hybrid's on the slab, corrected to the named method on a cluster that is cut from it, and so isn't independent of that hybrid's."], "members": [{"member": "HF", "note": "Its own record lists a doubt.", "r²SCAN+rVV10": 1.42, "HSE06-D3(BJ)": 1.67, "rev-vdW-DF2": 1.38, "RPBE": 1.59, "ωB97M-V on a cluster": 1.7}, {"member": "H₂O", "note": "Its own record lists a doubt.", "r²SCAN+rVV10": 1.49, "HSE06-D3(BJ)": 1.71, "rev-vdW-DF2": 1.47, "RPBE": 1.78, "ωB97M-V on a cluster": 1.75}], "agreement": {"margin": 0.03, "all methods but RPBE and ωB97M-V on a cluster": {"on_each_member's_sign": {"agree": 2, "disagree": 0}, "on_each_pair's_order": {"agree": 1, "disagree": 0}}, "all methods": {"on_each_member's_sign": {"agree": 2, "disagree": 0}, "on_each_pair's_order": {"agree": 1, "disagree": 0}}, "HSE06-D3(BJ) against r²SCAN+rVV10": {"on_each_member's_sign": {"agree": 2, "disagree": 0}, "on_each_pair's_order": {"agree": 1, "disagree": 0}, "mean_difference": 0.235, "mean_absolute_difference_as_percent_of_the_mean_size": 16.2, "mean_absolute_difference_in_changes_between_members_as_percent_of_their_mean_size": 42.9}, "rev-vdW-DF2 against r²SCAN+rVV10": {"on_each_member's_sign": {"agree": 2, "disagree": 0}, "on_each_pair's_order": {"agree": 1, "disagree": 0}, "mean_difference": -0.03, "mean_absolute_difference_as_percent_of_the_mean_size": 2.1, "mean_absolute_difference_in_changes_between_members_as_percent_of_their_mean_size": 28.6}, "RPBE against r²SCAN+rVV10": {"on_each_member's_sign": {"agree": 2, "disagree": 0}, "on_each_pair's_order": {"agree": 1, "disagree": 0}, "mean_difference": 0.23, "mean_absolute_difference_as_percent_of_the_mean_size": 15.8, "mean_absolute_difference_in_changes_between_members_as_percent_of_their_mean_size": 171.4}, "ωB97M-V on a cluster against r²SCAN+rVV10": {"on_each_member's_sign": {"agree": 2, "disagree": 0}, "on_each_pair's_order": {"agree": 1, "disagree": 0}, "mean_difference": 0.27, "mean_absolute_difference_as_percent_of_the_mean_size": 18.6, "mean_absolute_difference_in_changes_between_members_as_percent_of_their_mean_size": 28.6}}}, {"quantity": "the saddle's energy from the gas, in eV", "methods_and_checks": ["Plane-wave PAW DFT on slabs in VASP 6.6.1, with no zero-point terms. A learned potential proposed the structures, r²SCAN+rVV10 converged them, and any other method is a single point on those. Where 17 saddles from the same search were set against experiments, mostly for small molecules on silicon and metals, r²SCAN+rVV10's energy from the gas was off by 0.38 eV on average (70% of their mean size), and too low in 16. Against seven measured activation energies of eliminations from silanes, halodisilanes and germanes in the gas, r²SCAN+rVV10 with zero-point terms was off by 0.18 eV on average (8%), and missed our mark on the changes between like reactions (0.28 eV off, or about 100% of their mean size). On those molecules ωB97M-V (7%) and CCSD(T) (5%) met our marks. The highest step of one atom's removal didn't predict the measured activation energies of eight whole etches of Si and SiO₂, and missed our mark. Three of those, all by halogens or their atoms, had a stage for which no path to a stable product was found, and the other five were off by 0.8 eV on average (about 80%). These checks, and any counts of repeated searches, are from calculations in our DFT code, another code. The quickest 26 of 28 steps that were searched afresh in both codes had the same sort of outcome, though in one a search found only a part of the path. Their r²SCAN+rVV10 barriers and other energies differed by a mean 0.018 eV (under 2%), and by at most 0.05 eV but for two reaction energies (0.13 and 0.28 eV), whose searches probably found different products. The other 2 weren't compared. RPBE has no dispersion term, so can put a state that dispersion binds, as it does a large adsorbed molecule, far too high. The methods' agreement is therefore also counted without it. A value “on a cluster” is a hybrid's on the slab, corrected to the named method on a cluster that is cut from it, and so isn't independent of that hybrid's."], "members": [{"member": "HF", "note": "Its own record lists a doubt.", "r²SCAN+rVV10": -0.02, "HSE06-D3(BJ)": 0.36, "rev-vdW-DF2": 0.01, "RPBE": 0.9, "ωB97M-V on a cluster": 0.43}, {"member": "H₂O", "note": "Its own record lists a doubt.", "r²SCAN+rVV10": 0.15, "HSE06-D3(BJ)": 0.49, "rev-vdW-DF2": 0.22, "RPBE": 1.16, "ωB97M-V on a cluster": 0.55}], "agreement": {"margin": 0.03, "all methods but RPBE and ωB97M-V on a cluster": {"on_each_member's_sign": {"agree": 1, "disagree": 0, "too_close_to_tell": 1}, "on_each_pair's_order": {"agree": 1, "disagree": 0}}, "all methods": {"on_each_member's_sign": {"agree": 1, "disagree": 0, "too_close_to_tell": 1}, "on_each_pair's_order": {"agree": 1, "disagree": 0}}, "HSE06-D3(BJ) against r²SCAN+rVV10": {"on_each_member's_sign": {"agree": 1, "disagree": 0, "too_close_to_tell": 1}, "on_each_pair's_order": {"agree": 1, "disagree": 0}, "mean_difference": 0.36, "mean_absolute_difference_as_percent_of_the_mean_size": 423.5, "mean_absolute_difference_in_changes_between_members_as_percent_of_their_mean_size": 23.5}, "rev-vdW-DF2 against r²SCAN+rVV10": {"on_each_member's_sign": {"agree": 1, "disagree": 0, "too_close_to_tell": 1}, "on_each_pair's_order": {"agree": 1, "disagree": 0}, "mean_difference": 0.05, "mean_absolute_difference_as_percent_of_the_mean_size": 58.8, "mean_absolute_difference_in_changes_between_members_as_percent_of_their_mean_size": 23.5}, "RPBE against r²SCAN+rVV10": {"on_each_member's_sign": {"agree": 1, "disagree": 0, "too_close_to_tell": 1}, "on_each_pair's_order": {"agree": 1, "disagree": 0}, "mean_difference": 0.965, "mean_absolute_difference_as_percent_of_the_mean_size": 1135.3, "mean_absolute_difference_in_changes_between_members_as_percent_of_their_mean_size": 52.9}, "ωB97M-V on a cluster against r²SCAN+rVV10": {"on_each_member's_sign": {"agree": 1, "disagree": 0, "too_close_to_tell": 1}, "on_each_pair's_order": {"agree": 1, "disagree": 0}, "mean_difference": 0.425, "mean_absolute_difference_as_percent_of_the_mean_size": 500.0, "mean_absolute_difference_in_changes_between_members_as_percent_of_their_mean_size": 29.4}}}, {"quantity": "the adsorption energy, in eV", "methods_and_checks": ["Plane-wave PAW DFT on slabs in VASP 6.6.1, with no zero-point terms. A learned potential proposed the structures, r²SCAN+rVV10 converged them, and any other method is a single point on those. Where 17 saddles from the same search were set against experiments, mostly for small molecules on silicon and metals, r²SCAN+rVV10's energy from the gas was off by 0.38 eV on average (70% of their mean size), and too low in 16. Against seven measured activation energies of eliminations from silanes, halodisilanes and germanes in the gas, r²SCAN+rVV10 with zero-point terms was off by 0.18 eV on average (8%), and missed our mark on the changes between like reactions (0.28 eV off, or about 100% of their mean size). On those molecules ωB97M-V (7%) and CCSD(T) (5%) met our marks. The highest step of one atom's removal didn't predict the measured activation energies of eight whole etches of Si and SiO₂, and missed our mark. Three of those, all by halogens or their atoms, had a stage for which no path to a stable product was found, and the other five were off by 0.8 eV on average (about 80%). These checks, and any counts of repeated searches, are from calculations in our DFT code, another code. The quickest 26 of 28 steps that were searched afresh in both codes had the same sort of outcome, though in one a search found only a part of the path. Their r²SCAN+rVV10 barriers and other energies differed by a mean 0.018 eV (under 2%), and by at most 0.05 eV but for two reaction energies (0.13 and 0.28 eV), whose searches probably found different products. The other 2 weren't compared. RPBE has no dispersion term, so can put a state that dispersion binds, as it does a large adsorbed molecule, far too high. The methods' agreement is therefore also counted without it. A value “on a cluster” is a hybrid's on the slab, corrected to the named method on a cluster that is cut from it, and so isn't independent of that hybrid's."], "members": [{"member": "HF", "note": "Its own record lists a doubt.", "r²SCAN+rVV10": -1.44, "HSE06-D3(BJ)": -1.31, "rev-vdW-DF2": -1.36, "RPBE": -0.68, "ωB97M-V on a cluster": -1.27}, {"member": "H₂O", "note": "Its own record lists a doubt.", "r²SCAN+rVV10": -1.34, "HSE06-D3(BJ)": -1.22, "rev-vdW-DF2": -1.25, "RPBE": -0.62, "ωB97M-V on a cluster": -1.2}], "agreement": {"margin": 0.03, "all methods but RPBE and ωB97M-V on a cluster": {"on_each_member's_sign": {"agree": 2, "disagree": 0}, "on_each_pair's_order": {"agree": 1, "disagree": 0}}, "all methods": {"on_each_member's_sign": {"agree": 2, "disagree": 0}, "on_each_pair's_order": {"agree": 1, "disagree": 0}}, "HSE06-D3(BJ) against r²SCAN+rVV10": {"on_each_member's_sign": {"agree": 2, "disagree": 0}, "on_each_pair's_order": {"agree": 1, "disagree": 0}, "mean_difference": 0.125, "mean_absolute_difference_as_percent_of_the_mean_size": 9.0, "mean_absolute_difference_in_changes_between_members_as_percent_of_their_mean_size": 10.0}, "rev-vdW-DF2 against r²SCAN+rVV10": {"on_each_member's_sign": {"agree": 2, "disagree": 0}, "on_each_pair's_order": {"agree": 1, "disagree": 0}, "mean_difference": 0.085, "mean_absolute_difference_as_percent_of_the_mean_size": 6.1, "mean_absolute_difference_in_changes_between_members_as_percent_of_their_mean_size": 10.0}, "RPBE against r²SCAN+rVV10": {"on_each_member's_sign": {"agree": 2, "disagree": 0}, "on_each_pair's_order": {"agree": 1, "disagree": 0}, "mean_difference": 0.74, "mean_absolute_difference_as_percent_of_the_mean_size": 53.2, "mean_absolute_difference_in_changes_between_members_as_percent_of_their_mean_size": 40.0}, "ωB97M-V on a cluster against r²SCAN+rVV10": {"on_each_member's_sign": {"agree": 2, "disagree": 0}, "on_each_pair's_order": {"agree": 1, "disagree": 0}, "mean_difference": 0.155, "mean_absolute_difference_as_percent_of_the_mean_size": 11.2, "mean_absolute_difference_in_changes_between_members_as_percent_of_their_mean_size": 30.0}}}, {"quantity": "the reaction energy, in eV", "methods_and_checks": ["Plane-wave PAW DFT on slabs in VASP 6.6.1, with no zero-point terms. A learned potential proposed the structures, r²SCAN+rVV10 converged them, and any other method is a single point on those. Where 17 saddles from the same search were set against experiments, mostly for small molecules on silicon and metals, r²SCAN+rVV10's energy from the gas was off by 0.38 eV on average (70% of their mean size), and too low in 16. Against seven measured activation energies of eliminations from silanes, halodisilanes and germanes in the gas, r²SCAN+rVV10 with zero-point terms was off by 0.18 eV on average (8%), and missed our mark on the changes between like reactions (0.28 eV off, or about 100% of their mean size). On those molecules ωB97M-V (7%) and CCSD(T) (5%) met our marks. The highest step of one atom's removal didn't predict the measured activation energies of eight whole etches of Si and SiO₂, and missed our mark. Three of those, all by halogens or their atoms, had a stage for which no path to a stable product was found, and the other five were off by 0.8 eV on average (about 80%). These checks, and any counts of repeated searches, are from calculations in our DFT code, another code. The quickest 26 of 28 steps that were searched afresh in both codes had the same sort of outcome, though in one a search found only a part of the path. Their r²SCAN+rVV10 barriers and other energies differed by a mean 0.018 eV (under 2%), and by at most 0.05 eV but for two reaction energies (0.13 and 0.28 eV), whose searches probably found different products. The other 2 weren't compared. RPBE has no dispersion term, so can put a state that dispersion binds, as it does a large adsorbed molecule, far too high. The methods' agreement is therefore also counted without it. A value “on a cluster” is a hybrid's on the slab, corrected to the named method on a cluster that is cut from it, and so isn't independent of that hybrid's. A relay comes back unchanged, so it can't change this energy. Any differences here only show which forms of the surface and the product each case's search found."], "members": [{"member": "HF", "note": "Its own record lists a doubt. It's to the lowest product found, which is at another bond or site than the path. The path's own is -0.69 eV in r²SCAN+rVV10.", "r²SCAN+rVV10": -1.09, "HSE06-D3(BJ)": -0.84, "rev-vdW-DF2": -0.93, "RPBE": -0.52}, {"member": "H₂O", "note": "Its own record lists a doubt. It's to the lowest product found, which is at another bond or site than the path. The path's own is -0.83 eV in r²SCAN+rVV10.", "r²SCAN+rVV10": -1.04, "HSE06-D3(BJ)": -0.81, "rev-vdW-DF2": -0.91, "RPBE": -0.48}], "agreement": {"margin": 0.03, "all methods but RPBE": {"on_each_member's_sign": {"agree": 2, "disagree": 0}, "on_each_pair's_order": {"agree": 0, "disagree": 0, "too_close_to_tell": 1}}, "all methods": {"on_each_member's_sign": {"agree": 2, "disagree": 0}, "on_each_pair's_order": {"agree": 0, "disagree": 0, "too_close_to_tell": 1}}, "HSE06-D3(BJ) against r²SCAN+rVV10": {"on_each_member's_sign": {"agree": 2, "disagree": 0}, "on_each_pair's_order": {"agree": 0, "disagree": 0, "too_close_to_tell": 1}, "mean_difference": 0.24, "mean_absolute_difference_as_percent_of_the_mean_size": 22.5, "mean_absolute_difference_in_changes_between_members_as_percent_of_their_mean_size": 40.0}, "rev-vdW-DF2 against r²SCAN+rVV10": {"on_each_member's_sign": {"agree": 2, "disagree": 0}, "on_each_pair's_order": {"agree": 0, "disagree": 0, "too_close_to_tell": 1}, "mean_difference": 0.145, "mean_absolute_difference_as_percent_of_the_mean_size": 13.6, "mean_absolute_difference_in_changes_between_members_as_percent_of_their_mean_size": 60.0}, "RPBE against r²SCAN+rVV10": {"on_each_member's_sign": {"agree": 2, "disagree": 0}, "on_each_pair's_order": {"agree": 1, "disagree": 0}, "mean_difference": 0.565, "mean_absolute_difference_as_percent_of_the_mean_size": 53.1, "mean_absolute_difference_in_changes_between_members_as_percent_of_their_mean_size": 20.0}}}]}